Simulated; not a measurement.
{"formula": "RbInTe2", "space_group": "I4/mcm", "property": "Seebeck coefficient against doping and temperature", "of": {"carriers": "electrons"}, "method": {"name": "Boltzmann equation at a constant relaxation time, on r²SCAN's bands with spin–orbit coupling and without rVV10", "program": "The DFT code and BoltzTraP2 26.3.1", "known_error": "In our only tests with gaps over 1 eV in r²SCAN, on three oxides and TiCoSb, whose gaps reach 2.2 eV, it fell short of all 14 measured coefficients, typically by a third."}, "notes": ["BoltzTraP2 interpolated the bands from 133 k-points that symmetry leaves distinct, and misses further points near the edges by about 1 meV.", "Each mass is that of one parabolic band with as many electrons and the same conductivity or Seebeck coefficient.", "The values without an axis are for grains of all orientations side by side.", "While one sign of carrier conducts, the coefficient depends on how the relaxation time changes with energy, and not on its length. The second set of values has scattering in proportion to the density of states, which in doped crystals missed measurements by more, nearly always falling short, and sometimes had the wrong sign.", "Doping only moves the Fermi level in the static crystal's bands, which is crude at 10²¹ per cm³. Phonon drag and polarons are left out, and whether the crystal can be so doped or so heated isn't calculated.", "The remaining notes are on the crystal's structure and ground state.", "The gap in r²SCAN+rVV10 is typically 20 to 30% too narrow, by our tests.", "With spin–orbit coupling a gap in r²SCAN+rVV10 is usually too narrow, so it needn't be nearer the real one than the gap without."], "caution": "Some of these results are doubtful; see the notes after them.", "values": {"net_doping_per_cm3": [1e+18, 1e+19, 1e+20, 1e+21], "seebeck_coefficient_microvolt_per_K": {"300 K": [-349, -167, -78, -43], "600 K": [-472, -283, -148, -69], "900 K": [-565, -372, -208, -89]}, "seebeck_coefficient_with_scattering_by_density_of_states_microvolt_per_K": {"300 K": [-294, -118, -11, 15], "600 K": [-383, -192, -46, 18], "900 K": [-448, -253, -87, 3]}, "seebeck_coefficient_by_axis_microvolt_per_K": {"a": {"300 K": [-348, -166, -71, -41], "600 K": [-463, -273, -135, -64], "900 K": [-550, -358, -194, -83]}, "c": {"300 K": [-350, -170, -89, -46], "600 K": [-484, -296, -163, -72], "900 K": [-584, -391, -224, -94]}}, "conductivity_over_relaxation_time_1e18_per_ohm_m_s": {"300 K": [0.085, 0.83, 7.4, 55], "600 K": [0.079, 0.77, 7.1, 50], "900 K": [0.07, 0.69, 6.4, 44]}, "conductivity_over_relaxation_time_by_axis_1e18_per_ohm_m_s": {"a": {"300 K": [0.078, 0.76, 6.3, 39], "600 K": [0.07, 0.69, 5.9, 35], "900 K": [0.059, 0.58, 5.2, 31]}, "c": {"300 K": [0.098, 0.96, 9.5, 88], "600 K": [0.095, 0.95, 9.5, 79], "900 K": [0.092, 0.92, 9.0, 70]}}, "undoped_seebeck_coefficient_microvolt_per_K": {"600 K": -580, "900 K": -408}, "undoped_seebeck_coefficient_with_scattering_by_density_of_states_microvolt_per_K": {"600 K": -960, "900 K": -648}, "undoped_seebeck_coefficient_by_axis_microvolt_per_K": {"a": {"600 K": -515, "900 K": -351}, "c": {"600 K": -688, "900 K": -489}}, "undoped_conductivity_over_relaxation_time_1e18_per_ohm_m_s": {"600 K": 3e-05, "900 K": 0.0032}, "undoped_conductivity_over_relaxation_time_by_axis_1e18_per_ohm_m_s": {"a": {"600 K": 2.8e-05, "900 K": 0.0028}, "c": {"600 K": 3.4e-05, "900 K": 0.004}}, "undoped_carriers_of_each_sign_per_cm3": {"600 K": 300000000000000.0, "900 K": 3.4e+16}, "fermi_level_above_the_conduction_band_bottom_eV": {"300 K": [-0.04, 0.04, 0.2, 0.46], "600 K": [-0.14, -0.01, 0.17, 0.44], "900 K": [-0.28, -0.09, 0.12, 0.41]}, "conductivity_mass_in_electron_masses": {"300 K": [0.33, 0.34, 0.38, 0.51], "600 K": [0.36, 0.36, 0.4, 0.56], "900 K": [0.4, 0.41, 0.44, 0.64]}, "seebeck_mass_in_electron_masses": {"300 K": [0.32, 0.33, 0.59, 1.5], "600 K": [0.42, 0.44, 0.64, 1.2], "900 K": [0.58, 0.6, 0.74, 1.0]}, "highest_power_factor_over_relaxation_time_1e10_W_per_m_K2_s": {"300 K": 11, "600 K": 25, "900 K": 40}, "doping_at_that_power_factor_per_cm3": {"300 K": 9e+20, "600 K": 7e+20, "900 K": 5e+20}, "seebeck_coefficient_at_that_power_factor_microvolt_per_K": {"300 K": -46, "600 K": -82, "900 K": -122}, "with_a_coefficient_of_at_least_100_microvolt_per_K": {"highest_power_factor_over_relaxation_time_1e10_W_per_m_K2_s": {"300 K": 2.6, "600 K": 23}, "doping_at_that_power_factor_per_cm3": {"300 K": 3e+19, "600 K": 4e+20}, "seebeck_coefficient_at_that_power_factor_microvolt_per_K": {"300 K": -101, "600 K": -101}}, "gap_of_these_bands_eV": 1.21}, "structure": {"cell": {"a": 8.817, "c": 7.39}, "sites": [["Rb", "4a", 0, 0, 0.25], ["In", "4b", 0, 0.5, 0.25], ["Te", "8h", 0.1717, 0.6717, 0]], "relaxed_in": "r²SCAN+rVV10", "starting_structure": "a calculated one from the Materials Project"}, "ground_state": {"method": "r²SCAN+rVV10", "program": "dft", "energy_above_hull_meV_per_atom": 0, "magnetic_order": "none"}, "notes_on_the_results": {"notes": ["The bands have a gap of 1.21 eV, against a gap of 1.43 eV without spin–orbit coupling.", "Within 0.3 eV of their bottom, the conduction bands have minima at the zone-boundary point k = (1, 0, 0) (one valley) and at a point near k = (0.01, 0, 0.54) (2 valleys, 0.17 eV higher). Here k is in the reciprocal axes of the conventional cell. Valleys with a barrier of under 15 meV between them count as one.", "The undoped values hang on the gap, and the coefficient above all on the assumption that electrons and holes have the same relaxation time. At 600 and 900 K they hold only for a perfect crystal, since a real one's defects can outnumber so few carriers. At 600 K the coefficient can be tens of μV/K off, since the sums count no state over 18 kT from the Fermi level. At 300 K the gap is too wide for the sums to give them.", "The highest power factor is sought among the dopings of 10¹⁷ to 10²¹ per cm³ that give the coefficient the carriers' own sign, and leave the Fermi level within 0.5 eV of the gap. At 300 and 600 K its coefficient is under 100 μV/K in size, so the carriers' own conduction of heat would leave a poor thermoelectric."]}, "run_times": {"this_property": ["r²SCAN single point, 2 runs (8 atoms): 7 s (32 k-points) and 7 s (5×5×5 k-mesh) on 4 vCPUs (Intel Xeon 6975P-C).", "r²SCAN single point with band energies, 2 runs (8 atoms, 32 k-points): 8 s (bands at 38 k-points) and 8 s (bands at 12 k-points) on 4 vCPUs.", "r²SCAN+SOC single point with band energies, 3 runs (8 atoms, 32 k-points): from 8 s (bands at 18 k-points) to 25 s (bands at 106 k-points) on 16 vCPUs (AMD EPYC), summing to 48 s.", "BoltzTraP2, band interpolation and Boltzmann transport (8 atoms, 7 bands, 133 irreducible k-points): 5 s on 4 vCPUs (AMD EPYC).", "BoltzTraP2, band interpolation and search for valleys (8 atoms, 7 bands, 133 irreducible k-points): 3 s on 4 vCPUs (AMD EPYC).", "Together these used 15 vCPU-minutes."]}}